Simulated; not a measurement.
{"film": "amorphous In–Ga–Zn oxide (In:Ga:Zn = 1:3:2)", "defect": "one H in an oxygen vacancy", "method": "Plane-wave PAW DFT in VASP 6.6.1, with the potentials In_d, Ga_d_GW, Zn, O and H, at 450 eV, in a periodic amorphous cell of about 72 metal atoms, made self-consistent at the one k-point (¼, ¼, ¼). Each run begins with a rough one in PBEsol, which in a charged cell gives a BRMIX warning, as it starts from neutral atoms. Every run is a single point at a structure that r²SCAN relaxed in our DFT code, in a cell that a learned potential had quenched. A defect's structure is a minimum from a search about one site. It needn't be the lowest there, nor its charge the stable one. The cell has one defect for about 100 O, and a uniform background cancels any charge. Its O are matched to the perfect film's by the least movement, which also names any vacant site, and a distance from the defect is from the nearest of that site and its H. r²SCAN and LAK are meta-GGAs, and HSE06 is a screened hybrid. A shift is a core electron's binding energy, as XPS sees it, less its element's mean in the perfect cell. An initial-state shift has no hole, and is that of the depth of r²SCAN's 1s level, for the metals too. A shift with the hole comes from the cost in total energy of taking an electron from one atom's O 1s, In 3d, Ga 2p or Zn 2p shell and out of the cell, while the valence electrons relax, without spin, and the atoms and the other core electrons are held. That cost less the 1s level's depth is set against its mean over eight O, or two atoms of that metal, drawn at random from the perfect cell, and the difference is added to the initial-state shift. A defect's cell is aligned with the perfect one on the levels of the half of the atoms that lie furthest from the defect. The atoms described are any hydroxyl's O, the nearest metal to any H on metal and, where electrons are trapped, the nearby metal or pair of metals whose spheres gain most s electrons in r²SCAN. Beside an H, those must also match the metals that hold the electrons in our DFT code. If that leaves no O or no metal, the most changed one is added, which is that within 4 Å whose 1s level the defect moves most, up or down. In, Ga and Zn count as bonded to O within 2.65, 2.35 and 2.5 Å, and to H within 2.45, 2.2 and 2.25, and H to O within 1.3.", "film's_making": "The film is modelled by 8 cubic, periodic and stoichiometric cells of 168 atoms, with no surface and no hydrogen of their own. A learned potential cooled each from a melt, at 10 K/ps from 1,900 to 700 K, at no pressure. r²SCAN relaxed the cells to zero pressure, though a cube keeps a shear stress of about 1 GPa, and aged them: it put a vacancy (neutral, and +2) or a proton at each O, or a hydride beside each metal atom, relaxed, undid that and relaxed again, and kept any form that was over 0.04 eV lower with no O–O or metal–metal bond. A wider search can still find lower ones. A sputtered or ALD film isn't made so, and its structure may differ.", "known_errors": "An initial-state shift can have the wrong sign beside a defect: in our first 450 or so defects, r²SCAN's hole added 0.4 to 1.0 eV at a hydroxyl, and took 0.3 to 1.0 eV from a metal with trapped electrons, 0.2 ± 0.1 from a hydride's metal and 0.1 ± 0.2 from an O beside a vacancy. Beside a charged defect that was alone, with no free carriers, the shifts would be roughly 0.2 eV higher for each positive charge and lower for each negative one, which can be 100% of them, and that isn't added. The few drawn atoms leave the zero of the shifts with a hole unsure by about 0.04 eV, or 8% of a shift of 0.5 eV. In five defects' cells, a cutoff of 600 eV or four k-points moved r²SCAN's shifts by at most 0.01 eV, or 2% of their mean size. Between gases, such shifts were within about 5% of those of PySCF with all electrons, though each metal had only two or three gases. No larger cell was tried, and no second code has repeated a film.", "lab_check": "Against hydroxyls' measured O 1s shifts in eight crystalline hydroxides and oxyhydroxides, r²SCAN's were 14% (0.16 eV) off on average, mostly too small, which passes our bar of 25%. LAK's and HSE06's were 12% off. In amorphous InGaZnO₄, ZnGa₂O₄ and ZnAl₂O₄, seven separations of O 1s from a metal's line, less the same in that metal's own oxide, were 92% (0.23 eV) off in r²SCAN, which misses that bar, though the sources themselves scatter by 0.1 to 0.3 eV. The shifts of metal–metal bonds in GaSe and InSe had the right sign and were 33% too small, but are too few for a test. No shift at a vacancy or a hydride was checked.", "series": "XPS shifts: single H atoms in oxygen vacancies in amorphous In–Ga–Zn oxide (In:Ga:Zn = 1:3:2)", "cell": {"name": "cell 6, site 122", "atoms_with_no_defect": "In12 Ga36 Zn24 O96", "side_Å": 12.77, "film's_density_g/cm³": 5.48}, "charge": "+1", "hydrogen_is": "H on metal", "metals_about_the_vacant_site_in_the_perfect_film": "Ga2Zn2", "atoms_within_4_Å_of_the_defect_or_described_below,_by_their_numbers_in_this_cell,_xyz_in_Å": "the vacant site: -0.06 -0.58 0.00; H 167: 0.00 0.00 0.00; Ga 34: 1.55 0.35 0.28; Zn 50: -1.31 -0.64 1.12; O 84: -0.43 -1.69 -1.81; O 135: 0.24 -2.24 1.39; Zn 60: -1.18 0.20 -1.93; Ga 21: -0.08 -2.86 -0.40; O 81: -1.26 1.00 2.13; O 108: 1.85 1.65 -1.03; O 160: -2.87 -0.98 0.05; O 115: 2.69 -1.10 0.44; O 94: -2.05 1.74 -1.01; O 112: 1.78 1.59 1.65; Ga 13: -1.78 2.20 0.86; O 142: 0.15 0.67 -3.29; Zn 54: 0.32 1.10 3.17; O 83: -2.09 -1.77 2.57; O 105: -0.54 3.42 0.34; O 137: 1.52 -3.77 -0.57; Ga 42: 1.26 2.02 -2.73; O 120: -1.52 -3.91 -0.01; Ga 24: 0.54 -1.91 -3.36; Ga 44: -0.42 -2.29 3.30; In 5: 2.29 -3.19 1.40; Zn 69: -2.88 -2.93 1.13; Zn 48: 2.18 3.15 0.23; Zn 66: -3.38 -1.46 -1.78; O 88: 0.46 -0.76 3.86", "atoms": [{"line": "O 1s of atom 135", "is": "the most changed O within 4 Å", "neighbours_(and_how_many_O_each_metal_has)": "Ga at 1.91 Å (4 O), Ga at 2.02 Å (5 O), Zn at 2.24 Å (4 O), In at 2.26 Å (6 O)", "from_the_defect_Å": 2.18, "in_the_perfect_film": "Ga at 1.93 Å (5 O), Ga at 2.01 Å (5 O), Zn at 2.16 Å (5 O), In at 2.16 Å (6 O)", "moved_from_there_Å": 0.69, "initial-state_shift_in_r²SCAN_eV": 0.02, "of_which_the_change_from_the_perfect_film_eV": 0.43, "shift_with_the_hole_eV": {"r²SCAN": -0.23, "LAK": -0.23, "HSE06": -0.22}}, {"line": "Ga 2p of atom 34", "is": "the nearest metal to an H on metal", "neighbours": "O at 1.85, 1.87 and 1.87 Å; H at 1.61 Å; nearest metal Zn at 2.87 Å", "from_the_defect_Å": 1.61, "in_the_perfect_film": "O at 1.84, 1.85, 1.87 and 1.87 Å; nearest metal Zn at 2.91 Å", "moved_from_there_Å": 0.1, "initial-state_shift_in_r²SCAN_eV": 0.44, "of_which_the_change_from_the_perfect_film_eV": 0.21, "shift_with_the_hole_eV": {"r²SCAN": 0.2, "LAK": 0.22, "HSE06": 0.24}}], "other_atoms_within_4_Å": {"columns": "the atom (and its neighbours), its distance from the defect in Å, its initial-state shift in r²SCAN, and the change in that from the perfect film, in eV", "rows": ["Zn 50 (4 O and 1 H, was 4 O) 1.67 0.47 0.47", "O 84 (Ga2Zn, was Ga2Zn2) 2.15 0.63 0.40", "Zn 60 (4 O, was 5 O) 2.27 0.65 0.34", "Ga 21 (4 O, was 5 O) 2.31 0.25 0.24", "O 81 (GaZn2) 2.66 0.10 -0.20", "O 108 (Ga2Zn) 2.69 0.08 -0.09", "O 160 (GaZn3) 2.84 -0.30 0.13", "O 115 (InGa2) 2.84 0.24 0.11", "O 94 (InGaZn2) 2.87 0.69 0.12", "O 112 (GaZn3) 2.90 0.18 -0.12", "Ga 13 (4 O) 2.96 0.17 -0.04", "O 142 (Ga2Zn) 3.36 0.34 0.10", "Zn 54 (4 O) 3.37 0.19 0.01", "O 83 (Ga2Zn2) 3.47 0.20 -0.21", "O 105 (Ga2Zn) 3.48 0.13 0.00", "O 137 (InGa2Zn, was InGaZn) 3.60 0.30 0.41", "Ga 42 (4 O) 3.62 0.12 0.02", "O 120 (InGaZn2) 3.63 0.05 0.39", "Ga 24 (4 O) 3.67 0.04 0.13", "Ga 44 (5 O) 3.73 0.26 0.25", "In 5 (6 O) 3.78 0.05 0.40", "Zn 69 (5 O) 3.84 -0.04 0.00", "Zn 48 (4 O) 3.84 0.15 -0.10", "Zn 66 (4 O) 3.86 0.11 0.29", "O 88 (InGaZn) 3.90 -0.08 0.00"]}, "initial-state_shifts_in_r²SCAN_of_the_cell's_95_O": {"mean_change_from_the_perfect_film_of_the_14_within_4_Å_eV": 0.11, "greatest_eV": {"here": 0.72, "at_the_same_sites_in_the_perfect_film": 0.85}, "number_over_+0.8_eV": {"here": 0, "at_the_same_sites_in_the_perfect_film": 1}}, "rough_addition_to_the_shifts_beside_the_defect_if_it_were_alone,_with_no_background_or_free_carriers,_as_a_point_charge_in_the_film's_calculated_static_permittivity_eV": 0.23, "mean_seconds_for_one_hole_on_16_vCPUs,_with_the_last_two_starting_from_r²SCAN's_orbitals": {"the start in PBEsol": 216, "r²SCAN": 347, "LAK": 356, "HSE06": 2390}, "run_times": ["r²SCAN ground state, with core levels and field gradients, in VASP, 2 runs (168 atoms): 635 to 1,169 s each on 16 vCPUs (AMD EPYC).", "single points with a core hole in r²SCAN, then LAK, then HSE06, in VASP, 2 runs (168 atoms): 2,670 to 3,954 s each on 16 vCPUs (AMD EPYC, Intel Xeon).", "LAK ground state, with core levels and field gradients, in VASP (168 atoms): 1,071 s on 16 vCPUs (AMD EPYC).", "HSE06 ground state, with core levels and field gradients, in VASP (168 atoms): 2,577 s on 16 vCPUs (AMD EPYC)."]}